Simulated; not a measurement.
{"subject": "A step of wet etching: the Si–N bond of SiF₃–N(SiH₃)₂, attacked in water by F⁻, with 4 further water molecules", "context": "The cluster is a free molecule that stands for one site of silicon nitride, with no lattice to hold it. The etchant is met in ammonium fluoride and buffered HF. Clusters and etchants are crossed systematically, so this needn't be a workable etch, and one step's rate isn't a film's etch rate.", "cluster_smiles": "F[Si:1](F)(F)[N:2]([SiH3])[SiH3]", "etchant_smiles": "[F-:3]", "numbered_atoms": "1 is the centre, 2 leaves it, and 3 or an atom like it attacks. Protons on N, O, S and halogens are free to move, so the names are of the starting forms.", "total_charge": -1, "method": {"search": "A learned potential (OrbMol-v2), with a correction for the solvent that we fitted to DFT, searched at random for the complexes, intermediates and saddles, with protons passing directly or by way of the other molecules. It kept only paths on which the named etchant breaks the named bond, though a water may bind the centre too, and which leave the cluster's other bonds whole. So an attack by another of the molecules, on another bond or on a capping group may be faster. Most of that search ran on a quicker network that we taught to copy the potential, which then refined the lowest. All structures are closed shells, so no path by way of radicals, or of the solid's own electrons and holes, was searched.", "structures_and_vibrations": "B3LYP-D4 in PySCF, in a C-PCM continuum of water with SMD's radii (but at least 2 Å for metals), then converged the lowest candidates, followed each saddle downhill to both its ends by relaxations in short steps, and gave the vibrations, by differences of its forces. Its basis is def2-SVP on H to F, and def2-TZVP on heavier atoms without the main groups' f functions, with diffuse functions on N, chalcogens and halogens. Every structure, vibration and energy here is from DFT or beyond. ", "energies": "Final energies are single points by PySCF, in the def2-TZVPD basis with density fitting, in SMD's continuum of water at 25 °C, with SMD18's radii for Br and I and at least 2 Å for each metal. Elements past Kr have def2's scalar-relativistic core potentials, and there is no other relativity, no spin–orbit coupling and no counterpoise correction. The second continuum is C-PCM, with 1.2 times the van der Waals radii (1.32 Å for H, and at least 2.4 Å for metals) and no surface tensions. The values in a vacuum are on the same structures. There most ions with two or more negative charges don't bind their last electrons, which only the basis holds in. CCSD(T) is a composite estimate of its basis limit in a vacuum, with ωB97M-V's solvation energy added: Hartree–Fock in quadruple zeta, MP2's correlation extrapolated from triple and quadruple zeta (both by PySCF), and Psi4's DLPNO-CCSD(T) less its local MP2 in triple zeta, with its normal cut-offs, but for a tight one on pairs and looser ones on triples. The bases are jun-cc-pV(n+d)Z for H, B to F and Al to Cl, cc-pwCVnZ for the d block, and aug-cc-pwCVnZ less its highest diffuse shell for the heavier p block, with core potentials from Cu on. The d block's outer cores and the heavier p block's d shells are correlated, and other cores are frozen. On 14 small reactions of ours, the local approximation was 0.014 eV (0.6% of their mean size) from canonical CCSD(T) on average, and at most 0.04 eV (3%), and bound every complex a little too weakly.", "charges_and_bond_orders": "Charges, Wiberg's bond orders (both in intrinsic atomic orbitals) and frontier levels are ωB97M-V's in SMD. Atoms are numbered by their lines in that point's own structure, and angles are in degrees.", "free_energies": "A free energy adds to each method's energy the zero-point and thermal terms of a rigid rotor and harmonic oscillator, with Grimme's free-rotor entropy for soft modes, at 1 mol/L. Each state is the lowest arrangement that was found for it, with no symmetry number or entropy of conformers, so values are for one bond. Changes of conformer and of hydrogen bonds, the moves of protons away from an intermediate's centre or within the reactants' and products' complexes, and a metal's uptake of water are all taken to be fast.", "barriers_and_rates": "The barrier is the largest rise in free energy along the path, from the separate reactants, their complex, or any intermediate that is reached before that rise's top. B3LYP-D4, with estimated thermal terms, judges which minima off the path are so reached. But where such a minimum seemed deep enough to raise the barrier, and its way in lay within about 30 kJ/mol of that top, ωB97M-V at 25 °C settles it for all methods. Every method's barrier is along the path that is lowest by ωB97M-V, which needn't be its own lowest. Rates are Eyring's, with no tunnelling or recrossing. The continuum is that of pure water at 25 °C at every temperature, which is a rough stand-in for a hot or concentrated bath, and its own entropy is counted in the energy. Bringing molecules together costs a gas's entropy here, so a barrier from the separate reactants probably grows too fast with temperature, by roughly 15 kJ/mol in 100 K, and these rates give no reliable activation energy."}, "known_errors": "These calculations missed their check against measurements, in every method. On 31 measured rates of molecules in water, ωB97M-V's barriers are 13 kJ/mol (17%) off on average, which is over a hundredfold in rate. It orders 49 of 53 clearly different pairs of molecules' rates rightly, but its differences are about as far off as the measured ones are large. Against 19 etch rates of Si, Ge and their compounds, each taken as one site's barrier, it's 27 kJ/mol (30%) off, and orders only 16 of 21 clear pairs rightly, so it doesn't predict selectivities. Its 22 activation energies are 30 kJ/mol (51%) too low on average. No molecule tested an oxidation, fluoride's attack on Si, or any bond of Si or Ge but Si–O, and nothing tested HfO₂, ZrO₂, a low-k film or any III–V compound but AlN. For Si–N bonds, ωB97M-V's barriers are 38 kJ/mol (40%) too low on average against six etch rates of silicon nitride, and they wrongly make it faster than silica in dilute HF. In our own tests, three new searches in place of the one, with an earlier and less thorough way of following them up, moved 102 barriers by 4 kJ/mol (6%) on average, 13 of them by over 10, and by at most 26. Converging and vibrating the structures again in a triple-zeta basis on every atom moved 21 smaller cases' barriers by 1.2 kJ/mol (1.4%) on average, and by at most 4. The forces leave out the grid's response. Adding it, on a finer grid, moved 34 structures' free energies by 0.3 kJ/mol on average (0.4% of a typical barrier), and by at most 3.", "separate_reactants": {"about": "The zero of every level is the cluster alone at 1 mol/L, and the etchant together with its waters at 1 mol/L, each in the continuum. The etchant's waters are arranged as in a further search, for forms with fewer hydrogen bonds, whose softer vibrations lower the free energy. ", "cluster": {"centre": "Si2", "centre's_charge": 2.08, "centre's_neighbours": [{"atoms": "Si2–N5", "group": "N(Si)(Si), which leaves", "length_ang": 1.675, "bond_order": 0.83, "charge": -1.36, "hydrogen_bonds_accepted": 0}, {"atoms": "Si2–F1", "group": "F", "length_ang": 1.591, "bond_order": 0.66, "charge": -0.56, "hydrogen_bonds_accepted": 0, "angle_from_the_leaving_atom": 114}, {"atoms": "Si2–F3", "group": "F", "length_ang": 1.592, "bond_order": 0.65, "charge": -0.56, "hydrogen_bonds_accepted": 0, "angle_from_the_leaving_atom": 110}, {"atoms": "Si2–F4", "group": "F", "length_ang": 1.592, "bond_order": 0.66, "charge": -0.56, "hydrogen_bonds_accepted": 0, "angle_from_the_leaving_atom": 114}], "highest_filled_eV": -10.519, "lowest_empty_eV": 0.73}, "etchant_with_its_waters": {"molecules": "F⁻ + 4 H₂O", "highest_filled_eV": -11.175, "imaginary_modes_counted_as_real_per_cm": ["52i", "10i"]}}, "mechanism": "associative: the centre takes a new group, and the bond breaks afterwards", "lowest_path_found": [{"point": "the reactants' complex", "molecules": "Si₃H₆NF₃ + F⁻ + 4 H₂O", "free_energy_at_25_C_kJ_per_mol": {"ωB97M-V": 47.9, "PBE0-D3(BJ)": 51.9, "r²SCAN-D4": 45.5, "LC-ωPBE-D3(BJ)": 55.4, "ωB97M-V in C-PCM": 44.9}, "energy_without_thermal_terms_by_ωB97M-V_kJ_per_mol": -32.5, "centre": "Si2", "centre's_charge": 2.04, "centre's_neighbours": [{"atoms": "Si2–N5", "group": "N(Si)(Si), which leaves", "length_ang": 1.682, "bond_order": 0.82, "charge": -1.35, "hydrogen_bonds_accepted": 0}, {"atoms": "Si2–F1", "group": "F", "length_ang": 1.598, "bond_order": 0.64, "charge": -0.56, "hydrogen_bonds_accepted": 1, "angle_from_the_leaving_atom": 119}, {"atoms": "Si2–F3", "group": "F", "length_ang": 1.591, "bond_order": 0.66, "charge": -0.56, "hydrogen_bonds_accepted": 0, "angle_from_the_leaving_atom": 117}, {"atoms": "Si2–F4", "group": "F", "length_ang": 1.613, "bond_order": 0.62, "charge": -0.58, "hydrogen_bonds_accepted": 0, "angle_from_the_leaving_atom": 106}], "imaginary_modes_counted_as_real_per_cm": ["17i"]}, {"point": "held point 1", "what": "No lower saddle was found for this part, in which Si2–F8 forms. In its place this is the structure relaxed with Si2–F8 held apart, from which DFT falls to the bonded side when it's let go.", "force_left_on_that_bond_eV_per_ang": 0.13, "free_energy_at_25_C_kJ_per_mol": {"ωB97M-V": 46.4, "PBE0-D3(BJ)": 48.8, "r²SCAN-D4": 41.8, "LC-ωPBE-D3(BJ)": 50.4, "ωB97M-V in C-PCM": 48.9}, "energy_without_thermal_terms_by_ωB97M-V_kJ_per_mol": -30.7, "note": "By ωB97M-V, with the thermal terms, it lies under a neighbouring minimum, and so is no barrier from that side.", "centre": "Si2", "centre's_charge": 2.06, "centre's_neighbours": [{"atoms": "Si2–N5", "group": "N(Si)(Si), which leaves", "length_ang": 1.676, "bond_order": 0.84, "charge": -1.35, "hydrogen_bonds_accepted": 0}, {"atoms": "Si2–F1", "group": "F", "length_ang": 1.599, "bond_order": 0.64, "charge": -0.57, "hydrogen_bonds_accepted": 0, "angle_from_the_leaving_atom": 111}, {"atoms": "Si2–F3", "group": "F", "length_ang": 1.588, "bond_order": 0.66, "charge": -0.56, "hydrogen_bonds_accepted": 0, "angle_from_the_leaving_atom": 114}, {"atoms": "Si2–F4", "group": "F", "length_ang": 1.592, "bond_order": 0.65, "charge": -0.56, "hydrogen_bonds_accepted": 0, "angle_from_the_leaving_atom": 115}, {"atoms": "Si2–F8", "group": "F", "length_ang": 3.276, "bond_order": 0, "charge": -0.67, "hydrogen_bonds_accepted": 3, "angle_from_the_leaving_atom": 75}]}, {"point": "intermediate 1", "what": "an adduct", "molecules": "Si₃H₆NF₄⁻ + 4 H₂O", "free_energy_at_25_C_kJ_per_mol": {"ωB97M-V": -16.5, "PBE0-D3(BJ)": -10.2, "r²SCAN-D4": -18.4, "LC-ωPBE-D3(BJ)": -5.6, "ωB97M-V in C-PCM": -21.8}, "energy_without_thermal_terms_by_ωB97M-V_kJ_per_mol": -107.0, "centre": "Si2", "centre's_charge": 1.99, "centre's_neighbours": [{"atoms": "Si2–N5", "group": "N(Si)(Si), which leaves", "length_ang": 1.733, "bond_order": 0.75, "charge": -1.33, "hydrogen_bonds_accepted": 0}, {"atoms": "Si2–F1", "group": "F", "length_ang": 1.647, "bond_order": 0.58, "charge": -0.58, "hydrogen_bonds_accepted": 1, "angle_from_the_leaving_atom": 123}, {"atoms": "Si2–F3", "group": "F", "length_ang": 1.718, "bond_order": 0.48, "charge": -0.6, "hydrogen_bonds_accepted": 1, "angle_from_the_leaving_atom": 92}, {"atoms": "Si2–F4", "group": "F", "length_ang": 1.695, "bond_order": 0.51, "charge": -0.62, "hydrogen_bonds_accepted": 0, "angle_from_the_leaving_atom": 93}, {"atoms": "Si2–F8", "group": "F", "length_ang": 1.646, "bond_order": 0.58, "charge": -0.58, "hydrogen_bonds_accepted": 1, "angle_from_the_leaving_atom": 122}]}, {"point": "saddle 1", "what": "Between the two ends of its descents, Si2–O12 forms.", "unstable_mode_per_cm": "84i", "that_mode_mostly_changes": ["Si2–O12"], "free_energy_at_25_C_kJ_per_mol": {"ωB97M-V": 4.8, "PBE0-D3(BJ)": 16.7, "r²SCAN-D4": 5.9, "LC-ωPBE-D3(BJ)": 17.3, "ωB97M-V in C-PCM": 0.4}, "energy_without_thermal_terms_by_ωB97M-V_kJ_per_mol": -84.0, "centre": "Si2", "centre's_charge": 1.98, "centre's_neighbours": [{"atoms": "Si2–N5", "group": "N(Si)(Si), which leaves", "length_ang": 1.761, "bond_order": 0.7, "charge": -1.32, "hydrogen_bonds_accepted": 0}, {"atoms": "Si2–F1", "group": "F", "length_ang": 1.671, "bond_order": 0.56, "charge": -0.58, "hydrogen_bonds_accepted": 1, "angle_from_the_leaving_atom": 151}, {"atoms": "Si2–F3", "group": "F", "length_ang": 1.687, "bond_order": 0.51, "charge": -0.61, "hydrogen_bonds_accepted": 0, "angle_from_the_leaving_atom": 91}, {"atoms": "Si2–F4", "group": "F", "length_ang": 1.64, "bond_order": 0.58, "charge": -0.61, "hydrogen_bonds_accepted": 0, "angle_from_the_leaving_atom": 108}, {"atoms": "Si2–F8", "group": "F", "length_ang": 1.711, "bond_order": 0.49, "charge": -0.59, "hydrogen_bonds_accepted": 1, "angle_from_the_leaving_atom": 90}, {"atoms": "Si2–O12", "group": "OH₂", "length_ang": 2.792, "bond_order": 0.08, "charge": -0.79, "hydrogen_bonds_accepted": 0, "angle_from_the_leaving_atom": 79}]}, {"point": "intermediate 2", "what": "an adduct", "molecules": "Si₃H₈NOF₄⁻ + 3 H₂O", "free_energy_at_25_C_kJ_per_mol": {"ωB97M-V": -8.4, "PBE0-D3(BJ)": 4.8, "r²SCAN-D4": -8.5, "LC-ωPBE-D3(BJ)": 0.3, "ωB97M-V in C-PCM": -13.4}, "energy_without_thermal_terms_by_ωB97M-V_kJ_per_mol": -102.1, "centre": "Si2", "centre's_charge": 1.93, "centre's_neighbours": [{"atoms": "Si2–N5", "group": "N(Si)(Si), which leaves", "length_ang": 1.82, "bond_order": 0.59, "charge": -1.33, "hydrogen_bonds_accepted": 0}, {"atoms": "Si2–F1", "group": "F", "length_ang": 1.737, "bond_order": 0.46, "charge": -0.6, "hydrogen_bonds_accepted": 1, "angle_from_the_leaving_atom": 90}, {"atoms": "Si2–F3", "group": "F", "length_ang": 1.694, "bond_order": 0.52, "charge": -0.65, "hydrogen_bonds_accepted": 0, "angle_from_the_leaving_atom": 96}, {"atoms": "Si2–F4", "group": "F", "length_ang": 1.701, "bond_order": 0.52, "charge": -0.65, "hydrogen_bonds_accepted": 0, "angle_from_the_leaving_atom": 173}, {"atoms": "Si2–F8", "group": "F", "length_ang": 1.703, "bond_order": 0.49, "charge": -0.63, "hydrogen_bonds_accepted": 0, "angle_from_the_leaving_atom": 91}, {"atoms": "Si2–O11", "group": "OH₂", "length_ang": 1.916, "bond_order": 0.39, "charge": -0.71, "hydrogen_bonds_accepted": 0, "angle_from_the_leaving_atom": 89}]}, {"point": "saddle 2", "what": "Between the two ends of its descents, H19 moves from O9 to O12, H21 moves from O12 to O10 and H23 moves from O10 to N5.", "unstable_mode_per_cm": "650i", "that_mode_mostly_changes": ["O10–H21", "O12–H21"], "free_energy_at_25_C_kJ_per_mol": {"ωB97M-V": 38.3, "PBE0-D3(BJ)": 39.6, "r²SCAN-D4": 20.6, "LC-ωPBE-D3(BJ)": 40.2, "ωB97M-V in C-PCM": 36.8}, "energy_without_thermal_terms_by_ωB97M-V_kJ_per_mol": -54.4, "centre": "Si2", "centre's_charge": 1.92, "centre's_neighbours": [{"atoms": "Si2–N5", "group": "N(Si)(Si), which leaves", "length_ang": 1.904, "bond_order": 0.52, "charge": -1.3, "hydrogen_bonds_accepted": 1}, {"atoms": "Si2–F1", "group": "F", "length_ang": 1.72, "bond_order": 0.5, "charge": -0.66, "hydrogen_bonds_accepted": 0, "angle_from_the_leaving_atom": 176}, {"atoms": "Si2–F3", "group": "F", "length_ang": 1.72, "bond_order": 0.48, "charge": -0.64, "hydrogen_bonds_accepted": 0, "angle_from_the_leaving_atom": 91}, {"atoms": "Si2–F4", "group": "F", "length_ang": 1.722, "bond_order": 0.48, "charge": -0.63, "hydrogen_bonds_accepted": 0, "angle_from_the_leaving_atom": 89}, {"atoms": "Si2–F8", "group": "F", "length_ang": 1.726, "bond_order": 0.47, "charge": -0.62, "hydrogen_bonds_accepted": 1, "angle_from_the_leaving_atom": 91}, {"atoms": "Si2–O9", "group": "OH", "length_ang": 1.779, "bond_order": 0.53, "charge": -0.85, "hydrogen_bonds_accepted": 1, "angle_from_the_leaving_atom": 94}], "other_changing_bonds": [{"atoms": "O9–H19", "length_ang": 1.438, "bond_order": 0.24}, {"atoms": "O10–H21", "length_ang": 1.221, "bond_order": 0.41}, {"atoms": "O10–H23", "length_ang": 1.022, "bond_order": 0.69}, {"atoms": "O12–H19", "length_ang": 1.058, "bond_order": 0.6}, {"atoms": "O12–H21", "length_ang": 1.197, "bond_order": 0.43}]}, {"point": "intermediate 3", "what": "an adduct", "molecules": "Si₃H₈NOF₄⁻ + 3 H₂O", "free_energy_at_25_C_kJ_per_mol": {"ωB97M-V": -22.1, "PBE0-D3(BJ)": -9.7, "r²SCAN-D4": -22.5, "LC-ωPBE-D3(BJ)": -15.0, "ωB97M-V in C-PCM": -26.6}, "energy_without_thermal_terms_by_ωB97M-V_kJ_per_mol": -120.1, "centre": "Si2", "centre's_charge": 1.95, "centre's_neighbours": [{"atoms": "Si2–N5", "group": "NH(Si)(Si), which leaves", "length_ang": 2.042, "bond_order": 0.38, "charge": -1.1, "hydrogen_bonds_accepted": 0}, {"atoms": "Si2–F1", "group": "F", "length_ang": 1.688, "bond_order": 0.53, "charge": -0.64, "hydrogen_bonds_accepted": 0, "angle_from_the_leaving_atom": 176}, {"atoms": "Si2–F3", "group": "F", "length_ang": 1.706, "bond_order": 0.49, "charge": -0.63, "hydrogen_bonds_accepted": 0, "angle_from_the_leaving_atom": 87}, {"atoms": "Si2–F4", "group": "F", "length_ang": 1.707, "bond_order": 0.5, "charge": -0.62, "hydrogen_bonds_accepted": 0, "angle_from_the_leaving_atom": 85}, {"atoms": "Si2–F8", "group": "F", "length_ang": 1.708, "bond_order": 0.48, "charge": -0.61, "hydrogen_bonds_accepted": 1, "angle_from_the_leaving_atom": 87}, {"atoms": "Si2–O9", "group": "OH", "length_ang": 1.735, "bond_order": 0.58, "charge": -0.9, "hydrogen_bonds_accepted": 1, "angle_from_the_leaving_atom": 90}]}, {"point": "saddle 3", "what": "Between the two ends of its descents, Si2–N5 breaks.", "unstable_mode_per_cm": "68i", "that_mode_mostly_changes": ["Si2–N5"], "free_energy_at_25_C_kJ_per_mol": {"ωB97M-V": -21.5, "PBE0-D3(BJ)": -9.4, "r²SCAN-D4": -22.7, "LC-ωPBE-D3(BJ)": -9.7, "ωB97M-V in C-PCM": -25.6}, "energy_without_thermal_terms_by_ωB97M-V_kJ_per_mol": -111.1, "centre": "Si2", "centre's_charge": 2.01, "centre's_neighbours": [{"atoms": "Si2–N5", "group": "NH(Si)(Si), which leaves", "length_ang": 2.726, "bond_order": 0.11, "charge": -1.15, "hydrogen_bonds_accepted": 0}, {"atoms": "Si2–F1", "group": "F", "length_ang": 1.665, "bond_order": 0.56, "charge": -0.61, "hydrogen_bonds_accepted": 0, "angle_from_the_leaving_atom": 77}, {"atoms": "Si2–F3", "group": "F", "length_ang": 1.643, "bond_order": 0.57, "charge": -0.62, "hydrogen_bonds_accepted": 0, "angle_from_the_leaving_atom": 176}, {"atoms": "Si2–F4", "group": "F", "length_ang": 1.68, "bond_order": 0.53, "charge": -0.63, "hydrogen_bonds_accepted": 0, "angle_from_the_leaving_atom": 83}, {"atoms": "Si2–F8", "group": "F", "length_ang": 1.687, "bond_order": 0.51, "charge": -0.6, "hydrogen_bonds_accepted": 1, "angle_from_the_leaving_atom": 83}, {"atoms": "Si2–O12", "group": "OH", "length_ang": 1.698, "bond_order": 0.65, "charge": -0.88, "hydrogen_bonds_accepted": 1, "angle_from_the_leaving_atom": 82}]}, {"point": "the products' complex", "molecules": "SiHOF₄⁻ + Si₂H₇N + 3 H₂O", "free_energy_at_25_C_kJ_per_mol": {"ωB97M-V": -42.3, "PBE0-D3(BJ)": -38.0, "r²SCAN-D4": -48.5, "LC-ωPBE-D3(BJ)": -34.0, "ωB97M-V in C-PCM": -51.2}, "energy_without_thermal_terms_by_ωB97M-V_kJ_per_mol": -128.6, "centre": "Si2", "centre's_charge": 2.04, "centre's_neighbours": [{"atoms": "Si2–N5", "group": "NH(Si)(Si), which leaves", "length_ang": 3.937, "bond_order": 0, "charge": -1.18, "hydrogen_bonds_accepted": 1}, {"atoms": "Si2–F1", "group": "F", "length_ang": 1.642, "bond_order": 0.58, "charge": -0.6, "hydrogen_bonds_accepted": 0}, {"atoms": "Si2–F3", "group": "F", "length_ang": 1.639, "bond_order": 0.59, "charge": -0.61, "hydrogen_bonds_accepted": 0}, {"atoms": "Si2–F4", "group": "F", "length_ang": 1.712, "bond_order": 0.5, "charge": -0.64, "hydrogen_bonds_accepted": 1}, {"atoms": "Si2–F8", "group": "F", "length_ang": 1.687, "bond_order": 0.52, "charge": -0.65, "hydrogen_bonds_accepted": 0}, {"atoms": "Si2–O10", "group": "OH", "length_ang": 1.653, "bond_order": 0.72, "charge": -0.9, "hydrogen_bonds_accepted": 1}]}], "barrier": {"at_25_C_kJ_per_mol": {"ωB97M-V": 54.9, "PBE0-D3(BJ)": 51.9, "r²SCAN-D4": 45.5, "LC-ωPBE-D3(BJ)": 55.4, "ωB97M-V in C-PCM": 58.6}, "range_over_the_methods_kJ_per_mol": 13.1, "that_range_as_percent_of_ωB97M-V's_barrier": 24, "by_ωB97M-V_it_runs": "from intermediate 1 to saddle 2", "its_parts_by_ωB97M-V_kJ_per_mol": {"energy_in_a_vacuum": 146.0, "the_continuum": -93.4, "zero_point_energy": -8.8, "thermal_enthalpy": -7.6, "minus_T_times_entropy": 18.7}, "the_same_rise_by_the_structures'_B3LYP-D4_kJ_per_mol": 50.7}, "rates": [{"celsius": 25, "barrier_by_ωB97M-V_kJ_per_mol": 54.9, "log10_of_the_rate_per_second_with_1_mol_per_L_of_etchant": {"ωB97M-V": 3.2, "PBE0-D3(BJ)": 3.7, "r²SCAN-D4": 4.8, "LC-ωPBE-D3(BJ)": 3.1, "ωB97M-V in C-PCM": 2.5}}, {"celsius": 80, "barrier_by_ωB97M-V_kJ_per_mol": 60.2, "log10_of_the_rate_per_second_with_1_mol_per_L_of_etchant": {"ωB97M-V": 4.0, "PBE0-D3(BJ)": 3.4, "r²SCAN-D4": 4.3, "LC-ωPBE-D3(BJ)": 2.9, "ωB97M-V in C-PCM": 3.8}}], "another_path": {"mechanism": "associative: the centre takes a new group, and the bond breaks afterwards", "points": ["the reactants' complex", {"point": "held point 2", "what": "No lower saddle was found for this part, in which Si2–O9 forms. In its place this is the structure relaxed with Si2–O9 held apart, from which DFT falls to the bonded side when it's let go.", "force_left_on_that_bond_eV_per_ang": 0.09, "free_energy_at_25_C_kJ_per_mol": {"ωB97M-V": 53.7, "PBE0-D3(BJ)": 57.0, "r²SCAN-D4": 50.1, "LC-ωPBE-D3(BJ)": 59.3, "ωB97M-V in C-PCM": 52.1}, "energy_without_thermal_terms_by_ωB97M-V_kJ_per_mol": -25.2, "centre": "Si2", "centre's_charge": 2.05, "centre's_neighbours": [{"atoms": "Si2–N5", "group": "N(Si)(Si), which leaves", "length_ang": 1.676, "bond_order": 0.84, "charge": -1.35, "hydrogen_bonds_accepted": 0}, {"atoms": "Si2–F1", "group": "F", "length_ang": 1.598, "bond_order": 0.64, "charge": -0.57, "hydrogen_bonds_accepted": 0, "angle_from_the_leaving_atom": 110}, {"atoms": "Si2–F3", "group": "F", "length_ang": 1.591, "bond_order": 0.65, "charge": -0.56, "hydrogen_bonds_accepted": 0, "angle_from_the_leaving_atom": 116}, {"atoms": "Si2–F4", "group": "F", "length_ang": 1.589, "bond_order": 0.66, "charge": -0.56, "hydrogen_bonds_accepted": 0, "angle_from_the_leaving_atom": 114}, {"atoms": "Si2–O9", "group": "OH₂", "length_ang": 3.367, "bond_order": 0, "charge": -0.85, "hydrogen_bonds_accepted": 0, "angle_from_the_leaving_atom": 80}]}, {"point": "intermediate 4", "what": "an adduct", "molecules": "Si₃H₈NOF₃ + F⁻ + 3 H₂O", "free_energy_at_25_C_kJ_per_mol": {"ωB97M-V": 19.7, "PBE0-D3(BJ)": 20.4, "r²SCAN-D4": 12.7, "LC-ωPBE-D3(BJ)": 20.6, "ωB97M-V in C-PCM": 13.4}, "energy_without_thermal_terms_by_ωB97M-V_kJ_per_mol": -65.9, "centre": "Si2", "centre's_charge": 1.97, "centre's_neighbours": [{"atoms": "Si2–N5", "group": "N(Si)(Si), which leaves", "length_ang": 1.728, "bond_order": 0.74, "charge": -1.34, "hydrogen_bonds_accepted": 0}, {"atoms": "Si2–F1", "group": "F", "length_ang": 1.691, "bond_order": 0.52, "charge": -0.62, "hydrogen_bonds_accepted": 0, "angle_from_the_leaving_atom": 94}, {"atoms": "Si2–F3", "group": "F", "length_ang": 1.637, "bond_order": 0.6, "charge": -0.6, "hydrogen_bonds_accepted": 0, "angle_from_the_leaving_atom": 121}, {"atoms": "Si2–F4", "group": "F", "length_ang": 1.635, "bond_order": 0.6, "charge": -0.6, "hydrogen_bonds_accepted": 0, "angle_from_the_leaving_atom": 122}, {"atoms": "Si2–O9", "group": "OH₂", "length_ang": 1.832, "bond_order": 0.45, "charge": -0.74, "hydrogen_bonds_accepted": 0, "angle_from_the_leaving_atom": 91}]}, {"point": "saddle 4", "what": "Between the two ends of its descents, H20 moves from O10 to F8 and H21 moves from O12 to O10.", "unstable_mode_per_cm": "437i", "that_mode_mostly_changes": ["O10–H21", "O12–H21"], "free_energy_at_25_C_kJ_per_mol": {"ωB97M-V": 16.7, "PBE0-D3(BJ)": 13.4, "r²SCAN-D4": 2.2, "LC-ωPBE-D3(BJ)": 15.3, "ωB97M-V in C-PCM": 16.7}, "energy_without_thermal_terms_by_ωB97M-V_kJ_per_mol": -65.5, "note": "By ωB97M-V, with the thermal terms, it lies under a neighbouring minimum, and so is no barrier from that side.", "centre": "Si2", "centre's_charge": 1.97, "centre's_neighbours": [{"atoms": "Si2–N5", "group": "N(Si)(Si), which leaves", "length_ang": 1.737, "bond_order": 0.73, "charge": -1.34, "hydrogen_bonds_accepted": 0}, {"atoms": "Si2–F1", "group": "F", "length_ang": 1.702, "bond_order": 0.49, "charge": -0.63, "hydrogen_bonds_accepted": 0, "angle_from_the_leaving_atom": 92}, {"atoms": "Si2–F3", "group": "F", "length_ang": 1.702, "bond_order": 0.5, "charge": -0.63, "hydrogen_bonds_accepted": 0, "angle_from_the_leaving_atom": 93}, {"atoms": "Si2–F4", "group": "F", "length_ang": 1.64, "bond_order": 0.6, "charge": -0.6, "hydrogen_bonds_accepted": 0, "angle_from_the_leaving_atom": 121}, {"atoms": "Si2–O12", "group": "OH₂", "length_ang": 1.714, "bond_order": 0.59, "charge": -0.77, "hydrogen_bonds_accepted": 0, "angle_from_the_leaving_atom": 121}], "other_changing_bonds": [{"atoms": "F8–H20", "length_ang": 1.453, "bond_order": 0.19}, {"atoms": "O10–H20", "length_ang": 1.031, "bond_order": 0.65}, {"atoms": "O10–H21", "length_ang": 1.277, "bond_order": 0.36}, {"atoms": "O12–H21", "length_ang": 1.149, "bond_order": 0.47}]}, {"point": "intermediate 5", "what": "an adduct", "molecules": "Si₃H₇NOF₃⁻ + HF + 3 H₂O", "free_energy_at_25_C_kJ_per_mol": {"ωB97M-V": -1.1, "PBE0-D3(BJ)": -0.8, "r²SCAN-D4": -6.2, "LC-ωPBE-D3(BJ)": 2.0, "ωB97M-V in C-PCM": -9.1}, "energy_without_thermal_terms_by_ωB97M-V_kJ_per_mol": -90.0, "centre": "Si2", "centre's_charge": 1.96, "centre's_neighbours": [{"atoms": "Si2–N5", "group": "N(Si)(Si), which leaves", "length_ang": 1.747, "bond_order": 0.71, "charge": -1.33, "hydrogen_bonds_accepted": 0}, {"atoms": "Si2–F1", "group": "F", "length_ang": 1.645, "bond_order": 0.59, "charge": -0.6, "hydrogen_bonds_accepted": 0, "angle_from_the_leaving_atom": 120}, {"atoms": "Si2–F3", "group": "F", "length_ang": 1.708, "bond_order": 0.48, "charge": -0.63, "hydrogen_bonds_accepted": 0, "angle_from_the_leaving_atom": 92}, {"atoms": "Si2–F4", "group": "F", "length_ang": 1.713, "bond_order": 0.48, "charge": -0.63, "hydrogen_bonds_accepted": 0, "angle_from_the_leaving_atom": 91}, {"atoms": "Si2–O11", "group": "OH", "length_ang": 1.687, "bond_order": 0.65, "charge": -0.83, "hydrogen_bonds_accepted": 1, "angle_from_the_leaving_atom": 124}]}, {"point": "saddle 5", "what": "Between the two ends of its descents, Si2–F8 forms and H22 moves from F8 to O12.", "unstable_mode_per_cm": "203i", "that_mode_mostly_changes": ["O12–H22", "F8–H22", "Si2–F8"], "free_energy_at_25_C_kJ_per_mol": {"ωB97M-V": 43.2, "PBE0-D3(BJ)": 50.4, "r²SCAN-D4": 33.7, "LC-ωPBE-D3(BJ)": 51.2, "ωB97M-V in C-PCM": 35.6}, "energy_without_thermal_terms_by_ωB97M-V_kJ_per_mol": -47.2, "centre": "Si2", "centre's_charge": 1.92, "centre's_neighbours": [{"atoms": "Si2–N5", "group": "N(Si)(Si), which leaves", "length_ang": 1.785, "bond_order": 0.63, "charge": -1.34, "hydrogen_bonds_accepted": 0}, {"atoms": "Si2–F1", "group": "F", "length_ang": 1.692, "bond_order": 0.52, "charge": -0.64, "hydrogen_bonds_accepted": 0, "angle_from_the_leaving_atom": 100}, {"atoms": "Si2–F3", "group": "F", "length_ang": 1.706, "bond_order": 0.49, "charge": -0.61, "hydrogen_bonds_accepted": 1, "angle_from_the_leaving_atom": 98}, {"atoms": "Si2–F4", "group": "F", "length_ang": 1.686, "bond_order": 0.53, "charge": -0.62, "hydrogen_bonds_accepted": 0, "angle_from_the_leaving_atom": 96}, {"atoms": "Si2–F8", "group": "F", "length_ang": 2.242, "bond_order": 0.2, "charge": -0.57, "hydrogen_bonds_accepted": 1, "angle_from_the_leaving_atom": 177}, {"atoms": "Si2–O10", "group": "OH", "length_ang": 1.726, "bond_order": 0.6, "charge": -0.87, "hydrogen_bonds_accepted": 1, "angle_from_the_leaving_atom": 99}], "other_changing_bonds": [{"atoms": "F8–H22", "length_ang": 1.136, "bond_order": 0.41}, {"atoms": "O12–H22", "length_ang": 1.216, "bond_order": 0.41}]}, {"point": "intermediate 6", "what": "an adduct", "molecules": "Si₃H₇NOF₄²⁻ + H₃O⁺ + 2 H₂O", "free_energy_at_25_C_kJ_per_mol": {"ωB97M-V": 35.3, "PBE0-D3(BJ)": 41.8, "r²SCAN-D4": 24.5, "LC-ωPBE-D3(BJ)": 43.1, "ωB97M-V in C-PCM": 33.2}, "energy_without_thermal_terms_by_ωB97M-V_kJ_per_mol": -63.9, "centre": "Si2", "centre's_charge": 1.91, "centre's_neighbours": [{"atoms": "Si2–N5", "group": "N(Si)(Si), which leaves", "length_ang": 1.837, "bond_order": 0.57, "charge": -1.33, "hydrogen_bonds_accepted": 0}, {"atoms": "Si2–F1", "group": "F", "length_ang": 1.716, "bond_order": 0.49, "charge": -0.66, "hydrogen_bonds_accepted": 0, "angle_from_the_leaving_atom": 94}, {"atoms": "Si2–F3", "group": "F", "length_ang": 1.77, "bond_order": 0.43, "charge": -0.6, "hydrogen_bonds_accepted": 1, "angle_from_the_leaving_atom": 91}, {"atoms": "Si2–F4", "group": "F", "length_ang": 1.714, "bond_order": 0.49, "charge": -0.63, "hydrogen_bonds_accepted": 0, "angle_from_the_leaving_atom": 90}, {"atoms": "Si2–F8", "group": "F", "length_ang": 1.765, "bond_order": 0.46, "charge": -0.61, "hydrogen_bonds_accepted": 1, "angle_from_the_leaving_atom": 177}, {"atoms": "Si2–O10", "group": "OH", "length_ang": 1.765, "bond_order": 0.54, "charge": -0.87, "hydrogen_bonds_accepted": 1, "angle_from_the_leaving_atom": 92}]}, {"point": "saddle 6", "what": "Between the two ends of its descents, H19 moves from O9 to O11 and H23 moves from O11 to O10.", "unstable_mode_per_cm": "656i", "that_mode_mostly_changes": ["O11–H19", "O9–H19"], "free_energy_at_25_C_kJ_per_mol": {"ωB97M-V": 30.9, "PBE0-D3(BJ)": 35.0, "r²SCAN-D4": 16.3, "LC-ωPBE-D3(BJ)": 36.6, "ωB97M-V in C-PCM": 27.8}, "energy_without_thermal_terms_by_ωB97M-V_kJ_per_mol": -59.6, "note": "By ωB97M-V, with the thermal terms, it lies under a neighbouring minimum, and so is no barrier from that side.", "centre": "Si2", "centre's_charge": 1.92, "centre's_neighbours": [{"atoms": "Si2–N5", "group": "N(Si)(Si), which leaves", "length_ang": 1.838, "bond_order": 0.57, "charge": -1.33, "hydrogen_bonds_accepted": 0}, {"atoms": "Si2–F1", "group": "F", "length_ang": 1.717, "bond_order": 0.49, "charge": -0.66, "hydrogen_bonds_accepted": 0, "angle_from_the_leaving_atom": 94}, {"atoms": "Si2–F3", "group": "F", "length_ang": 1.751, "bond_order": 0.45, "charge": -0.61, "hydrogen_bonds_accepted": 1, "angle_from_the_leaving_atom": 92}, {"atoms": "Si2–F4", "group": "F", "length_ang": 1.714, "bond_order": 0.49, "charge": -0.63, "hydrogen_bonds_accepted": 0, "angle_from_the_leaving_atom": 91}, {"atoms": "Si2–F8", "group": "F", "length_ang": 1.76, "bond_order": 0.47, "charge": -0.62, "hydrogen_bonds_accepted": 1, "angle_from_the_leaving_atom": 178}, {"atoms": "Si2–O10", "group": "OH", "length_ang": 1.78, "bond_order": 0.51, "charge": -0.84, "hydrogen_bonds_accepted": 1, "angle_from_the_leaving_atom": 92}], "other_changing_bonds": [{"atoms": "O9–H19", "length_ang": 1.202, "bond_order": 0.43}, {"atoms": "O10–H23", "length_ang": 1.466, "bond_order": 0.22}, {"atoms": "O11–H19", "length_ang": 1.219, "bond_order": 0.41}, {"atoms": "O11–H23", "length_ang": 1.046, "bond_order": 0.62}]}, "intermediate 2", "saddle 2", "intermediate 3", "saddle 3", "the products' complex"], "barrier_at_25_C_kJ_per_mol": {"ωB97M-V": 54.9, "PBE0-D3(BJ)": 57.0, "r²SCAN-D4": 50.1, "LC-ωPBE-D3(BJ)": 59.3, "ωB97M-V in C-PCM": 58.6}}, "net_reaction": {"about": "That bond's reaction with the neutral reagent, between separate molecules in the continuum with no explicit water, each at 1 mol/L but for water, which is pure. Against eight measured equilibria, ωB97M-V's net reactions are 28 kJ/mol (109%) too favourable for the four in which HF replaces a borate's OH, and 6 (47%) off on average for the rest. Against the NBS tables (Wagman et al., J. Phys. Chem. Ref. Data 11, Suppl. 2, 1982), ωB97M-V in SMD hydrates a lone HF 14 kJ/mol (43%) too weakly, and a water 4 kJ/mol (16%) too strongly, which by itself makes the side with HF too high.", "smiles": "F + F[Si](F)(F)N([SiH3])[SiH3] >> F[Si](F)(F)F + [SiH3]N[SiH3]", "free_energy_at_25_C_kJ_per_mol": {"ωB97M-V": -50.0, "PBE0-D3(BJ)": -47.3, "r²SCAN-D4": -57.0, "LC-ωPBE-D3(BJ)": -43.2, "CCSD(T)": -53.4, "ωB97M-V in C-PCM": -51.4}, "energy_without_thermal_terms_by_ωB97M-V_kJ_per_mol": -40.1}, "other_saddles_or_held_points": {"about": "These are the structures' own B3LYP-D4 energies, with no thermal terms, above the reactants' complex. None is on the paths above.", "list": [{"between": ["intermediate 5", "an adduct"], "is_a_saddle": true, "energy_kJ_per_mol": -7.8, "changing_bonds_ang": ["N–H 1.27", "F–H 1.29", "O–H 1.26", "O–H 1.09"]}, {"between": ["intermediate 6", "intermediate 3"], "is_a_saddle": true, "energy_kJ_per_mol": -7.0, "changing_bonds_ang": ["N–H 1.61", "O–H 1.23", "O–H 1.05", "O–H 1.20"]}, {"between": ["intermediate 3", "an adduct"], "is_a_saddle": true, "energy_kJ_per_mol": -3.6, "changing_bonds_ang": ["Si–F 2.67"]}]}, "starts_in_the_search": 8306, "series": ["Si–N(SiH₃)₂, with NH₂ or F on the centre, in which what changes is the number of F groups on the centre", "SiF₃ bound to N, in which what changes is the group that leaves", "SiF₃ bound to SiH₃ through a bridge, in which what changes is the bridge", "SiF₃–N(SiH₃)₂ with each etchant"], "structures_ang": {"the separate cluster": ["F -1.927 -1.935 0.408", "Si -1.650 -0.385 0.175", "F -2.467 0.034 -1.125", "F -2.358 0.335 1.406", "N -0.030 0.000 -0.006", "Si 1.137 -0.373 1.275", "Si 0.601 0.782 -1.466", "H 1.771 0.876 1.752", "H 2.174 -1.291 0.753", "H 0.373 -1.018 2.368", "H 2.046 0.982 -1.212", "H 0.401 -0.089 -2.646", "H -0.073 2.082 -1.682"], "the reactants' complex": ["F -0.557 -2.385 0.698", "Si -0.419 -2.145 -0.876", "F -1.730 -2.656 -1.617", "F 0.649 -3.300 -1.235", "N 0.251 -0.702 -1.423", "Si -0.668 0.583 -2.211", "Si 1.999 -0.446 -1.353", "F -1.579 1.142 1.755", "O -0.099 -0.576 3.026", "O -2.302 -0.503 -0.077", "O 2.176 0.932 2.339", "O 0.372 2.739 1.165", "H -1.882 0.048 -2.859", "H -0.984 1.708 -1.308", "H 0.244 1.103 -3.265", "H 2.548 -1.243 -0.234", "H 2.650 -0.850 -2.622", "H 2.229 0.998 -1.127", "H -0.137 -1.366 2.465", "H 1.471 0.311 2.629", "H -3.135 -0.217 -0.477", "H -2.070 0.175 0.624", "H 0.423 2.803 0.200", "H -0.698 0.077 2.565", "H 1.662 1.629 1.873", "H -0.412 2.143 1.346"], "held point 1": ["F -3.325 -0.345 1.284", "Si -1.774 -0.225 0.920", "F -1.009 -0.169 2.310", "F -1.439 -1.639 0.269", "N -1.501 1.104 -0.065", "Si -0.174 2.267 0.107", "Si -2.634 1.481 -1.374", "F 1.462 -0.207 0.411", "O 0.969 -1.029 -1.984", "O 3.496 1.278 1.031", "O 1.142 -3.650 -0.923", "O 1.539 -2.484 1.623", "H 0.393 2.211 1.466", "H -0.810 3.596 -0.101", "H 0.842 2.099 -0.949", "H -1.845 1.998 -2.515", "H -3.338 0.232 -1.744", "H -3.612 2.507 -0.944", "H 0.059 -0.774 -2.193", "H 1.138 -0.658 -1.071", "H 2.700 0.723 0.800", "H 3.156 1.959 1.629", "H 1.488 -1.576 1.205", "H 1.046 -2.796 -1.400", "H 1.268 -3.365 0.009", "H 0.762 -2.540 2.199"], "intermediate 1": ["F -0.746 0.504 1.086", "Si 0.701 -0.205 0.747", "F 0.508 0.297 -0.885", "F 0.778 -0.760 2.346", "N 2.208 0.639 0.881", "Si 3.071 0.600 2.405", "Si 2.837 1.514 -0.500", "F 0.605 -1.766 0.233", "O -1.871 -2.640 -1.015", "O -1.540 -0.422 -2.658", "O -3.846 0.676 -1.555", "O -3.250 -0.883 0.649", "H 2.297 1.204 3.517", "H 4.305 1.408 2.239", "H 3.491 -0.768 2.793", "H 1.952 2.624 -0.929", "H 4.131 2.117 -0.092", "H 3.110 0.633 -1.661", "H -0.810 -0.089 -2.102", "H -1.010 -2.631 -0.562", "H -2.339 0.056 -2.333", "H -1.771 -1.935 -1.702", "H -3.780 1.611 -1.309", "H -3.717 0.178 -0.709", "H -2.813 -1.589 0.113", "H -2.502 -0.374 1.006"], "saddle 1": ["F -1.901 -0.127 -0.979", "Si -0.941 1.133 -0.445", "F -0.839 1.632 -2.053", "F -2.088 2.225 -0.018", "N 0.639 1.828 -0.098", "Si 1.454 2.724 -1.351", "Si 1.327 1.662 1.493", "F -0.941 0.350 1.076", "O -0.312 -1.965 2.451", "O -0.048 -3.272 -0.003", "O -2.681 -2.778 -0.794", "O 0.745 -0.931 -1.280", "H 0.677 3.892 -1.837", "H 2.716 3.258 -0.777", "H 1.837 1.891 -2.518", "H 1.716 0.267 1.820", "H 0.437 2.165 2.569", "H 2.569 2.476 1.543", "H 0.539 -1.804 2.885", "H -2.484 -1.826 -0.898", "H -0.087 -2.913 0.913", "H 0.513 -1.777 -0.826", "H -0.984 -3.238 -0.305", "H -2.929 -3.079 -1.682", "H 1.596 -0.673 -0.898", "H -0.528 -1.118 2.013"], "intermediate 2": ["F -0.334 0.106 -1.582", "Si -0.697 1.232 -0.310", "F -0.586 2.531 -1.391", "F -2.347 1.038 -0.672", "N 1.056 1.251 0.180", "Si 2.232 0.576 -0.882", "Si 1.495 2.022 1.657", "F -1.112 2.254 0.986", "O 1.019 -1.894 1.587", "O -2.847 -2.014 0.107", "O -0.984 -0.263 0.853", "O -1.942 -1.872 -2.469", "H 2.196 -0.912 -0.968", "H 2.158 1.096 -2.273", "H 3.592 0.918 -0.380", "H 2.949 1.801 1.900", "H 0.792 1.471 2.846", "H 1.297 3.498 1.668", "H 1.649 -2.001 0.856", "H 1.548 -1.525 2.312", "H -2.610 -2.077 -0.853", "H -0.187 -0.806 1.100", "H -1.707 -0.907 0.593", "H -1.369 -1.107 -2.238", "H -2.670 -2.894 0.473", "H -2.589 -1.522 -3.100"], "saddle 2": ["F 1.404 -2.578 -1.699", "Si 0.356 -1.361 -1.085", "F -0.302 -1.162 -2.662", "F -0.773 -2.611 -0.727", "N -0.890 -0.103 -0.386", "Si -1.424 1.151 -1.466", "Si -2.137 -0.775 0.629", "F 1.072 -1.563 0.472", "O 1.584 -0.123 -1.434", "O 0.418 1.426 1.485", "O 1.177 -0.657 2.992", "O 2.366 1.684 0.094", "H -2.014 2.260 -0.662", "H -0.312 1.730 -2.253", "H -2.493 0.724 -2.412", "H -2.846 0.368 1.280", "H -1.591 -1.609 1.724", "H -3.197 -1.536 -0.085", "H 2.075 0.941 -0.599", "H 1.563 0.159 -2.358", "H 1.433 1.643 0.842", "H 0.677 0.776 2.196", "H -0.100 0.857 0.813", "H 0.474 -1.038 3.541", "H 1.122 -1.136 2.135", "H 2.358 2.534 -0.377"], "intermediate 3": ["F 1.379 -2.651 -1.782", "Si 0.420 -1.423 -1.133", "F -0.367 -1.142 -2.621", "F -0.783 -2.564 -0.726", "N -0.845 -0.043 -0.317", "Si -1.458 1.159 -1.504", "Si -2.135 -0.773 0.705", "F 1.098 -1.606 0.423", "O 1.576 -0.170 -1.455", "O 0.431 1.674 1.754", "O 1.106 -0.752 3.009", "O 2.579 1.808 0.030", "H -1.982 2.301 -0.715", "H -0.378 1.640 -2.381", "H -2.572 0.556 -2.262", "H -2.783 0.362 1.411", "H -1.559 -1.679 1.712", "H -3.149 -1.418 -0.150", "H 2.216 1.076 -0.542", "H 1.561 0.118 -2.377", "H 1.232 1.818 1.197", "H 0.663 0.903 2.317", "H -0.270 0.512 0.352", "H 0.355 -1.146 3.476", "H 1.084 -1.154 2.115", "H 2.583 2.593 -0.537"], "saddle 3": ["F -1.271 1.254 -2.016", "Si -1.898 0.146 -0.943", "F -3.488 0.521 -1.121", "F -1.813 -1.011 -2.158", "N 0.783 -0.315 -0.777", "Si 1.057 -1.956 -1.308", "Si 1.610 1.031 -1.530", "F -1.572 1.245 0.295", "O 0.232 2.651 1.810", "O 1.517 0.171 2.260", "O -0.761 -1.350 2.648", "O -1.940 -1.071 0.240", "H 0.055 -2.875 -0.724", "H 2.404 -2.447 -0.902", "H 0.990 -1.982 -2.787", "H 1.127 2.315 -0.983", "H 1.410 0.958 -2.995", "H 3.078 0.967 -1.278", "H 0.756 3.213 1.219", "H -0.418 2.218 1.221", "H 0.724 -0.375 2.468", "H 1.158 1.078 2.152", "H 0.852 -0.237 0.248", "H -1.220 -1.210 1.780", "H -1.358 -0.977 3.314", "H -2.016 -1.962 -0.130"], "the products' complex": ["F 0.210 2.286 1.747", "Si 0.896 0.961 2.431", "F 0.883 0.872 4.068", "F -0.643 0.212 2.415", "N -1.892 0.246 -0.255", "Si -1.048 1.339 -1.313", "Si -3.467 -0.443 -0.503", "F 2.376 1.768 2.496", "O 3.300 0.104 -0.560", "O 1.566 -0.233 1.505", "O 1.857 -1.727 -2.020", "O 0.048 -1.984 0.069", "H -1.375 2.767 -1.061", "H -1.455 1.004 -2.700", "H 0.415 1.165 -1.164", "H -4.581 0.490 -0.180", "H -3.610 -1.642 0.358", "H -3.583 -0.823 -1.932", "H 4.178 -0.208 -0.295", "H 2.742 0.033 0.255", "H -0.671 -1.353 -0.143", "H -1.630 0.342 0.736", "H 2.429 -1.053 -1.574", "H 1.457 -1.258 -2.768", "H 0.641 -1.954 -0.720", "H 0.957 -0.908 1.107"], "held point 2": ["F 1.053 -2.184 2.322", "Si 0.975 -1.143 1.112", "F 0.109 0.055 1.702", "F 2.452 -0.589 0.925", "N 0.354 -1.883 -0.257", "Si -0.913 -3.116 -0.107", "Si 0.872 -1.580 -1.924", "F -1.441 2.083 -0.619", "O 1.075 1.431 -1.056", "O -0.736 3.216 1.575", "O -2.817 -0.087 -0.356", "O 1.965 2.863 1.271", "H -1.611 -2.915 1.181", "H -1.845 -2.952 -1.246", "H -0.317 -4.471 -0.154", "H -0.040 -0.648 -2.618", "H 2.272 -1.117 -1.955", "H 0.773 -2.902 -2.596", "H 0.115 1.654 -0.940", "H -1.025 4.140 1.543", "H 1.504 1.878 -0.298", "H -1.061 2.804 0.717", "H -2.701 -0.575 -1.184", "H -2.277 0.746 -0.474", "H 1.007 3.028 1.462", "H 2.258 2.262 1.972"], "intermediate 4": ["F 0.849 -2.415 1.931", "Si 0.776 -0.983 1.034", "F -0.289 -0.367 2.114", "F 2.355 -0.693 1.341", "N 0.244 -1.781 -0.403", "Si -0.583 -3.317 -0.265", "Si 0.625 -1.156 -1.990", "F -1.343 1.772 -0.139", "O 0.762 0.632 0.169", "O -0.340 3.965 0.918", "O -3.114 -0.185 -0.389", "O 2.081 2.715 1.049", "H -1.549 -3.303 0.856", "H -1.345 -3.527 -1.522", "H 0.339 -4.468 -0.099", "H -0.300 -0.092 -2.447", "H 2.017 -0.654 -2.057", "H 0.508 -2.293 -2.939", "H -0.178 1.102 0.020", "H -0.396 4.688 0.275", "H 1.367 1.358 0.525", "H -0.796 3.195 0.488", "H -2.860 -0.663 -1.191", "H -2.455 0.550 -0.317", "H 1.266 3.281 1.063", "H 2.357 2.638 1.976"], "saddle 4": ["F 2.470 -0.374 0.615", "Si 1.019 -0.188 1.485", "F -0.432 -0.165 2.374", "F 1.846 -0.425 2.881", "N 0.755 1.407 0.850", "Si 1.761 1.973 -0.463", "Si -0.560 2.376 1.468", "F -1.484 -2.013 -2.200", "O -1.736 0.608 -1.882", "O 0.929 -2.082 -1.648", "O -2.043 -2.191 0.336", "O 0.447 -1.581 0.667", "H 1.779 1.027 -1.606", "H 3.158 2.257 -0.051", "H 1.178 3.246 -0.956", "H -0.426 3.740 0.899", "H -1.894 1.859 1.063", "H -0.523 2.507 2.944", "H -1.937 0.710 -0.941", "H -0.050 -2.065 -1.972", "H 0.775 -1.811 -0.410", "H 1.372 -1.328 -2.071", "H -1.928 -2.204 -0.657", "H -2.277 -3.097 0.587", "H -0.541 -1.815 0.703", "H -1.655 -0.370 -2.014"], "intermediate 5": ["F -1.617 3.009 -0.035", "Si -0.899 1.532 -0.123", "F -2.306 0.921 -0.875", "F 0.515 2.210 0.566", "N -1.061 0.408 1.204", "Si -2.338 -0.781 1.158", "Si 0.050 0.504 2.545", "F -0.593 -0.520 -3.115", "O 2.482 -1.255 -0.208", "O 2.611 1.087 -1.595", "O -0.049 1.194 -1.541", "O 0.386 -2.504 -1.474", "H -3.699 -0.190 1.207", "H -2.197 -1.638 2.363", "H -2.246 -1.680 -0.019", "H 1.448 0.163 2.172", "H 0.049 1.826 3.217", "H -0.374 -0.498 3.556", "H 1.704 -1.709 -0.618", "H 0.946 1.280 -1.519", "H 2.183 -0.998 0.679", "H 2.657 0.245 -1.072", "H -0.394 0.243 -2.444", "H 3.087 1.743 -1.062", "H -0.338 -2.739 -0.873", "H -0.009 -1.854 -2.094"], "saddle 5": ["F -1.336 -2.038 -0.832", "Si -0.434 -0.628 -0.580", "F 0.003 0.955 -0.120", "F -1.129 0.025 -1.970", "N 1.103 -1.115 -1.344", "Si 1.268 -0.981 -3.057", "Si 2.376 -1.677 -0.321", "F -2.409 0.022 0.258", "O -1.016 3.389 0.504", "O -0.096 -1.114 1.040", "O -0.307 0.407 3.216", "O -2.331 1.593 2.007", "H 0.215 -1.724 -3.799", "H 1.247 0.423 -3.549", "H 2.576 -1.559 -3.467", "H 2.062 -2.951 0.381", "H 2.785 -0.688 0.711", "H 3.577 -1.939 -1.160", "H -1.535 3.791 -0.210", "H -0.601 2.594 0.106", "H -1.951 2.396 1.556", "H -2.390 0.778 1.106", "H -0.151 -0.162 2.410", "H 0.482 0.965 3.295", "H -1.582 1.240 2.580", "H -0.427 -2.001 1.240"], "intermediate 6": ["F -1.487 -1.937 -1.057", "Si -0.644 -0.459 -0.840", "F 0.064 1.143 -0.586", "F -0.858 -0.063 -2.494", "N 1.004 -1.180 -1.211", "Si 1.542 -1.228 -2.841", "Si 1.949 -1.745 0.106", "F -2.208 0.306 -0.551", "O -0.449 2.611 1.407", "O -0.473 -0.770 0.889", "O 0.200 0.710 2.924", "O -2.952 2.167 1.164", "H 0.662 -2.011 -3.754", "H 1.738 0.109 -3.470", "H 2.875 -1.895 -2.901", "H 1.360 -2.885 0.864", "H 2.332 -0.703 1.100", "H 3.244 -2.264 -0.429", "H -0.148 1.933 2.143", "H -0.195 2.120 0.559", "H -1.478 2.565 1.391", "H -3.463 2.850 0.701", "H -0.011 0.071 2.169", "H 1.157 0.643 3.065", "H -2.777 1.460 0.492", "H -0.983 -1.545 1.160"], "saddle 6": ["F -1.457 -1.922 -1.040", "Si -0.598 -0.453 -0.811", "F 0.126 1.114 -0.518", "F -0.837 -0.025 -2.454", "N 1.034 -1.194 -1.219", "Si 1.501 -1.305 -2.867", "Si 2.035 -1.713 0.075", "F -2.149 0.309 -0.472", "O -0.442 2.662 1.493", "O -0.406 -0.826 0.918", "O 0.036 0.723 2.843", "O -3.021 2.247 1.124", "H 0.549 -2.071 -3.719", "H 1.727 0.005 -3.543", "H 2.801 -2.032 -2.964", "H 1.515 -2.872 0.854", "H 2.391 -0.648 1.053", "H 3.338 -2.177 -0.490", "H -0.182 1.765 2.251", "H -0.178 2.226 0.637", "H -1.446 2.669 1.435", "H -3.508 2.898 0.596", "H -0.121 0.032 2.072", "H 0.978 0.679 3.075", "H -2.782 1.523 0.495", "H -0.904 -1.614 1.174"]}, "run_times": ["search by a learned potential (OrbMol-v2) plus a model of solvation (26 atoms): 659 s on 32 vCPUs (AMD EPYC).", "convergence of saddles, with the descents to their ends, by B3LYP-D4 in C-PCM water, in PySCF, 11 runs (26 atoms): 306 to 795 s each on 8 vCPUs (AMD EPYC, Intel Xeon).", "relaxation of the lowest candidates by B3LYP-D4 in C-PCM water, in PySCF, 11 runs (26 atoms): 42 to 731 s each on 8 vCPUs (AMD EPYC, Intel Xeon).", "vibrations by B3LYP-D4 in C-PCM water, in PySCF, 17 runs (13 to 26 atoms): 154 to 1,328 s each on 16 vCPUs (AMD EPYC, Intel Xeon).", "def2-TZVPD single points in PySCF, in four functionals in SMD water, and in ωB97M-V also in C-PCM and a vacuum, 24 runs (2 to 26 atoms): 11 to 1,484 s each on 4 vCPUs (AMD EPYC, Intel Xeon).", "search by a learned potential (OrbMol-v2) plus a model of solvation, 2 runs (13 atoms): 105 to 417 s each on 16 vCPUs (AMD EPYC).", "relaxation of the lowest candidates by B3LYP-D4 in C-PCM water, in PySCF, 5 runs (2 to 13 atoms): 12 to 225 s each on 4 vCPUs (AMD EPYC, Intel Xeon).", "vibrations by B3LYP-D4 in C-PCM water, in PySCF, 4 runs (2 to 13 atoms): 7 to 176 s each on 4 vCPUs (AMD EPYC).", "search by a learned potential (OrbMol-v2) plus a model of solvation, 3 runs (2 to 10 atoms): 11 to 133 s each on 4 vCPUs (AMD EPYC, Intel Xeon)."]}